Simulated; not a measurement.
{"formula": "C14H18ClNO2", "space_group": "P-1", "property": "orbital make-up of the electronic states", "method": {"name": "r²SCAN+rVV10, with Löwdin's projections of the states", "program": "our DFT code", "known_error": "In our tests on 61 crystals, our DFT code and VASP agreed within 0.05 eV on a centre and 1 point on a share nine times in ten, but another choice of orbitals often changes a share by 10 to 60% of itself, and typically moves a centre by 0.1 eV, or by 0.3 for an early metal's d and 0.7 for a metal's p."}, "notes": ["Our DFT code projects the states on free atoms' orbitals, made orthogonal by Löwdin's method, and our own script averages over energy, so counts and shares are approximate.", "A shell's centre is the mean energy of the middle 80% of its filled states, over all its element's atoms, and its marks are the means around their 10% and 90% points. Its count includes its share of the bonds, so a formally empty shell has one too.", "What a shell has below the lowest energy that is counted, as in the 2s bands of N, O and F, is left out, so its count can be short.", "Energies are from the valence-band top, and states are counted down to −12 eV. A shell may have gaps between its marks, so its centre is a mean and needn't be a level. Weight in a distant band can pull a mark far out, and the centre too.", "The shares of the highest filled and the lowest empty state are means over any states that are degenerate with them. Those within 0.3 eV can differ, since a flatter band nearby can outweigh that state.", "The rest of the states lies in shells that aren't named, such as most elements' outer s, or in no orbital, as between the atoms.", "The remaining notes are on the crystal's structure and ground state.", "In a crystal of molecules, the gap in r²SCAN+rVV10 was typically 35 to 45% narrower than by G₀W₀ in our tests."], "values": {"filled_shells": {"C 2p": {"electrons_per_atom": 2.8, "centre_eV": -5.2, "lower_mark_eV": -9.3, "upper_mark_eV": -1.9}, "H 1s": {"electrons_per_atom": 0.7, "centre_eV": -5.47, "lower_mark_eV": -10.0, "upper_mark_eV": -2.4}, "O 2p": {"electrons_per_atom": 4.4, "centre_eV": -4.35, "lower_mark_eV": -8.0, "upper_mark_eV": -1.5}, "N 2p": {"electrons_per_atom": 3.4, "centre_eV": -3.6, "lower_mark_eV": -8.7, "upper_mark_eV": -0.1}, "Cl 3p": {"electrons_per_atom": 5.1, "centre_eV": -3.51, "lower_mark_eV": -6.8, "upper_mark_eV": -1.8}}, "shares_within_0.3_eV_of_the_valence_band_top_percent": {"N 2p": 62, "H 1s": 22, "C 2p": 8, "O 2p": 1, "the rest": 7}, "shares_within_0.3_eV_of_the_conduction_band_bottom_percent": {"C 2p": 88, "H 1s": 2, "Cl 3p": 1, "the rest": 8}, "shares_of_the_highest_filled_state_percent": {"N 2p": 62, "H 1s": 20, "C 2p": 9, "O 2p": 1, "the rest": 7}, "shares_of_the_lowest_empty_state_percent": {"C 2p": 84, "H 1s": 4, "Cl 3p": 3, "the rest": 8}}, "structure": {"cell": {"a": 5.271, "b": 9.919, "c": 13.544, "alpha": 68.54, "beta": 83.62, "gamma": 82.84}, "sites": [["C", "2i", 0.0269, 0.2174, 0.3616], ["C", "2i", 0.0184, 0.8281, 0.7307], ["C", "2i", 0.0228, 0.6938, 0.8339], ["C", "2i", 0.0406, 0.7291, 0.9323], ["C", "2i", 0.0506, 0.7894, 0.1172], ["C", "2i", 0.1556, 0.1527, 0.9456], ["C", "2i", 0.1588, 0.1837, 0.0375], ["C", "2i", 0.1318, 0.6378, 0.5349], ["C", "2i", 0.174, 0.5433, 0.7218], ["C", "2i", 0.221, 0.5753, 0.8194], ["C", "2i", 0.2461, 0.6747, 0.9966], ["C", "2i", 0.2524, 0.7038, 0.089], ["C", "2i", 0.2556, 0.9084, 0.7077], ["C", "2i", 0.4604, 0.108, 0.5868], ["H", "2i", 0.0504, 0.412, 0.4541], ["H", "2i", 0.0303, 0.1239, 0.4359], ["H", "2i", -0.0119, 0.4961, 0.7347], ["H", "2i", 0.1429, 0.0945, 0.2619], ["H", "2i", 0.1668, 0.3462, 0.158], ["H", "2i", 0.1244, 0.7357, 0.4636], ["H", "2i", 0.2177, 0.2603, 0.3456], ["H", "2i", 0.2093, 0.4757, 0.8895], ["H", "2i", 0.2873, 0.5607, 0.5225], ["H", "2i", 0.3108, 0.0852, 0.9224], ["H", "2i", 0.3212, 0.1409, 0.0862], ["H", "2i", 0.3217, 0.4622, 0.7089], ["H", "2i", 0.4068, 0.6099, 0.9742], ["H", "2i", 0.4143, 0.6096, 0.8104], ["H", "2i", 0.4126, 0.6611, 0.1385], ["H", "2i", 0.3605, 0.9578, 0.4185], ["H", "2i", 0.4273, 0.1913, 0.5095], ["H", "2i", 0.4685, 0.1562, 0.6469], ["O", "2i", 0.2481, 0.0199, 0.6138], ["O", "2i", 0.4298, 0.8824, 0.7649], ["N", "2i", 0.1742, 0.6739, 0.626], ["Cl", "2i", 0.0575, 0.8222, 0.2346]], "relaxed_in": "r²SCAN+rVV10", "starting_structure": "a measured one from the Crystallography Open Database"}, "ground_state": {"method": "r²SCAN+rVV10", "program": "our DFT code", "energy_above_hull_meV_per_atom": 193, "magnetic_order": "none"}, "notes_on_the_results": {"notes": ["The remaining notes are on the crystal's structure and ground state.", "Its volume ends 7% smaller than in the measured structure from which it began. The calculation leaves out thermal and zero-point expansion."]}, "run_times": {"this_property": ["Our DFT code, r²SCAN+rVV10 single point with density of states (72 atoms, 45 k-points, 330-point k-mesh for the density of states): 5.3 min on 16 vCPUs (Intel Xeon)."]}}